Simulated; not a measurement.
{"formula": "Ni6OF11", "space_group": "P1", "property": "Bader charges", "method": {"name": "r²SCAN+U (U = 2.4 eV on Ni), with Bader's analysis of the density", "program": "our DFT code", "known_error": "In our tests on over 100 crystals, our DFT code's and VASP's mean charges of an element differed by 0.01 e in the median, and by about 0.3 e at most, in perchlorates, where our DFT code's match a calculation with all the electrons."}, "notes": ["A Bader charge is not an oxidation state: in a salt it's usually smaller, and in an alloy it also counts how the atoms share the space.", "Our own script averages the atoms' charges, and gives any maximum of the density on a bond between two like atoms of a non-metal or metalloid to those atoms.", "The remaining notes are on the crystal's structure and ground state.", "In our tests on five chlorides and bromides, the gap in r²SCAN with a U was up to 1.5 eV too narrow. We have tested no fluoride, whose gap may be several eV too narrow.", "r²SCAN+U can choose the wrong magnetic order, or give one to a crystal that really has none."], "values": {"mean_charges_e": {"Ni": 1.51, "O": -0.78, "F": -0.75}, "mean_basin_volumes_Å3": {"Ni": 8.7, "O": 12.5, "F": 12.3}}, "structure": {"cell": {"a": 4.657, "b": 5.569, "c": 7.704, "alpha": 86.16, "beta": 89.64, "gamma": 89.5}, "sites": [["Ni", "1a", 0, 0, 0], ["Ni", "1a", 0.0008, 0.6644, 0.3301], ["Ni", "1a", 0.0113, 0.326, 0.6612], ["Ni", "1a", 0.4919, 0.1667, 0.3393], ["Ni", "1a", 0.4949, 0.8405, 0.6634], ["Ni", "1a", 0.5042, 0.4976, 0.996], ["O", "1a", 0.305, 0.1289, 0.5644], ["F", "1a", 0.1958, 0.2989, 0.8976], ["F", "1a", 0.1996, 0.6302, 0.5628], ["F", "1a", 0.1984, 0.9633, 0.2309], ["F", "1a", 0.3047, 0.4647, 0.2286], ["F", "1a", 0.3044, 0.7972, 0.8977], ["F", "1a", 0.6942, 0.1989, 0.1045], ["F", "1a", 0.699, 0.5343, 0.7607], ["F", "1a", 0.7023, 0.8676, 0.4323], ["F", "1a", 0.8025, 0.0351, 0.7684], ["F", "1a", 0.805, 0.6996, 0.0975], ["F", "1a", 0.8046, 0.3672, 0.4321]], "relaxed_in": "r²SCAN+U (U = 2.4 eV on Ni)", "starting_structure": "a calculated one from the Materials Project"}, "ground_state": {"method": "r²SCAN+U", "program": "our DFT code", "energy_above_hull_meV_per_atom": 34, "magnetic_order": "antiferromagnetic"}, "run_times": {"this_property": ["Our DFT code, r²SCAN+U single point with Bader charges (36 atoms, 96 k-points, spin-polarised): 5.6 min on 16 vCPUs (AMD EPYC)."]}}